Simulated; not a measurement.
{"formula": "Ca3InP3", "space_group": "Pnma", "property": "large polarons", "method": {"name": "r²SCAN, by Fröhlich's model and Feynman's solution of it, from the band masses, the Born charges and the vibrations at Γ", "program": "dft", "known_error": "In our tests on six simple semiconductors and halides, the electrons' coupling lay within 20% of the value that follows from measurements in five (listed by Devreese, arXiv:cond-mat/0004497) and was half of it in CuCl (whose measured phonon we took from memory), and holes, edges of d or f bands and compounds of Pb, Bi or Po weren't tested."}, "notes": ["Spin–orbit coupling is left out. Where an edge is made of the levels of In, other than s levels, it can change that carrier's mass severalfold, and the other values change with the mass.", "Masses are in electron masses, at the polar phonons' energy from each band edge, and α is the Fröhlich coupling. The model leaves out short-range forces, which can trap a carrier whatever its α.", "The remaining notes are on the crystal's structure and ground state.", "The gap in r²SCAN is typically 20 to 30% too narrow, by our tests."], "caution": "Some of these results are doubtful; see the notes after them.", "structure": {"cell": {"a": 12.064, "b": 4.145, "c": 13.512}, "sites": [["Ca", "4c", 0.0665, 0.25, 0.1016], ["Ca", "4c", 0.2698, 0.25, 0.2896], ["Ca", "4c", 0.3471, 0.25, 0.0053], ["In", "4c", 0.0508, 0.25, 0.7], ["P", "4c", 0.0511, 0.25, 0.367], ["P", "4c", 0.1028, 0.25, 0.8865], ["P", "4c", 0.2526, 0.25, 0.6287]], "relaxed_in": "r²SCAN", "starting_structure": "a calculated one from the Materials Project"}, "values": {"electron_frohlich_coupling": 0.927, "electron_polaron_binding_meV": 31, "electron_polaron_mass_m_e": 0.43, "hole_frohlich_coupling": 1.01, "hole_polaron_binding_meV": 34, "hole_polaron_mass_m_e": 0.61, "mean_longitudinal_polar_phonon_meV": 34}, "ground_state": {"method": "r²SCAN", "program": "dft", "energy_above_hull_meV_per_atom": 0, "magnetic_order": "none"}, "notes_on_the_results": {"notes": ["ε∞ is 8.25 and ε₀ is 17.9, and 1/ε∞ − 1/ε₀, as a mean over directions, is 0.0650. The longitudinal polar modes that screen most lie between 16 and 42 meV.", "Electrons, at Γ: the conductivity mass is 0.35, and α uses ⟨√m⟩² = 0.45. Summed over the polar modes, α is 0.93, and with a mean phonon of 33 meV the length √(ħ/2mω) is 15.9 Å. The polaron is bound by 31.1 meV, and its mass is 0.43. With the band's anisotropy, the coupling adds to the polaron's mass, to first order, as α = 1.19 would in a round band. By direction and band, the masses run from about 0.15 to 1.8 or more, so one mass stands for them only roughly.", "Holes, at Γ: the conductivity mass is 0.49, and α uses ⟨√m⟩² = 0.55. Summed over the polar modes, α is 1.01, and with a mean phonon of 33 meV the length √(ħ/2mω) is 14.4 Å. The polaron is bound by 34.1 meV, and its mass is 0.61. With the band's anisotropy, the coupling adds to the polaron's mass, to first order, as α = 1.27 would in a round band. By direction and band, the masses run from about 0.17 to 1.2 or more, so one mass stands for them only roughly.", "Each band within 0.12 eV of an edge is calculated out to 0.4 Å⁻¹ from it, and interpolated smoothly between the calculated directions. The conductivity mass is from the carriers' mean squared speed in those bands, by Boltzmann's weights. Their kT is set to two fifths of the phonons' energy, so that a parabolic band's current would be carried at that energy.", "For the coupling and the range of masses, a band is taken as a parabola in each direction, which understates α and the polaron's mass where it flattens further out. Where it doesn't reach the phonons' energy, the parabola is fitted where it comes nearest to that, and is rough. In the coupling, a split-off band counts by its Boltzmann factor at 300 K, or is left out if it's over 0.04 eV away and flat in some direction. A polaron's mass is the conductivity mass times the factor that Feynman's whole solution gives for the ellipsoid that best fits its band.", "With so narrow a calculated gap, ε∞ and a light band's mass can be far off, and the polarons' values with them."]}, "run_times": {"this_property": ["r²SCAN DFPT Γ-point phonons, permittivity and Born charges with their ground state (28 atoms, 40 k-points, 176-point k-mesh for the density and further k-points of its own for the field's response): 7.5 min on 16 vCPUs (AMD EPYC).", "r²SCAN single point with band energies (28 atoms, 20 k-points, bands at 56 k-points): 27 s on 16 vCPUs (AMD EPYC).", "Together these used 2.1 vCPU-hours."]}}